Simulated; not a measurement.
{"formula": "CoRhGe2", "space_group": "Pmc2_1", "property": "magnetocrystalline anisotropy and orbital moments", "method": {"name": "r²SCAN with spin–orbit coupling, in the projected form, by second variation, summed by tetrahedra, without the spins' canting", "program": "dft", "known_error": "On 20 ferromagnetic metals in our tests, given their measured structures and orders, it had the measured easy direction for 16 and the anisotropy constant within a factor of two for 10, but another order can reverse its sign. r²SCAN has no unique form for spins that can tilt. On 60 random magnets with small cells, in the DFT code but with smearing, older PAW data and coarser k-meshes, the spin–orbit part in its multicollinear form, which we trust less, differed from the projected form's by a median of 21%, and had the other sign for 6."}, "notes": ["In the calculated order, spins are opposed in all of the Co–Co pairs at 2.86 Å and in none at 3.16 Å. The real crystal's pattern can be another.", "The anisotropy is for 0 K, and includes the dipolar energy. We haven't tested the orbital moments against measurements.", "The remaining notes are on the crystal's structure and ground state.", "r²SCAN puts the magnetic metals Cr, Fe and Co too low in energy beside many of their compounds, so one that has been made can seem unstable, most of all where that element is among its competing phases.", "r²SCAN can give a metal moments that are too large, or that the real one lacks, and can choose the wrong order."], "values": {"anisotropy_constant_MJ_per_m3": 0.49, "anisotropy_energy_meV_per_magnetic_atom": 0.17, "easy_axis": "c", "hard_axis": "a", "direction_is_clear_of_the_k_point_error": true, "orbital_moments_μB": {"spins along c": {"Co": 0.046, "Rh": 0.015}, "spins along b": {"Co": 0.055, "Rh": 0.021}}}, "structure": {"cell": {"a": 3.159, "b": 6.344, "c": 5.602}, "sites": [["Co", "2a", 0, 0.0449, 0], ["Rh", "2b", 0.5, 0.4452, 0.0042], ["Ge", "2a", 0, 0.3009, 0.3118], ["Ge", "2b", 0.5, 0.1759, 0.6971]], "relaxed_in": "r²SCAN", "starting_structure": "a calculated one from the Open Quantum Materials Database"}, "ground_state": {"method": "r²SCAN", "program": "dft", "energy_above_hull_meV_per_atom": 25, "magnetic_order": "antiferromagnetic"}, "notes_on_the_results": {"notes": ["Spin–orbit coupling is added to the collinear state by second variation. In r²SCAN the spin moments within atomic spheres are Co ±0.98, Rh ±0.14 μB.", "The easiest direction is c. Spins along b cost 0.172 meV per magnetic atom more, and along a, the hardest, 0.216. The barrier between the first two is K = 0.49 MJ/m³, to within about 0.02 from the k-points and how they are summed.", "In meV per magnetic atom, the energy along b less that along c is made of +0.164 from spin–orbit coupling in second variation with smearing, +0.012 from removing the smearing and −0.004 from the dipolar fields between the atoms (without a sample's shape). Half the change in each element's spin–orbit energy is Co −0.002, Rh +0.168, Ge −0.007. That splits what two elements cause together equally between them, and would add up to the first part if second order were exact.", "Orbital moments are means over a site's atoms, projected on orthogonalised (Löwdin) atomic orbitals, in second variation, and positive where parallel to the atom's spin.", "The dipolar part is summed over the spin density of the run without spin–orbit coupling. It leaves out each atom's field on itself, taking an atom to be all the points that lie nearest to it.", "In its projected form, r²SCAN sees the spin density only along the direction that is being tested, so a tilt of the spins away from that direction has no exchange field. Symmetry lets the spins cant when they lie along some of these directions. The projected form leaves out the energy of that canting, which can exceed the whole anisotropy, and reverse its sign.", "The finest k-mesh has 1,728 points. The directions' energies are summed on it by tetrahedra, which have no smearing but converge more slowly with the k-mesh. The density, the spin and orbital moments and the elements' shares have a Gaussian smearing of 0.1 eV. The PAW data and the cutoff, of 561 eV, are the defaults of the DFT code."]}, "run_times": {"this_property": ["r²SCAN single point (16 atoms, 216 k-points, spin-polarised): 26 s on 8 vCPUs (Intel Xeon).", "NumPy and SciPy, dipolar sum over the spin density: 4 s on 8 vCPUs (Intel Xeon).", "r²SCAN single point with force-theorem magnetic anisotropy, continued from the converged state (16 atoms, 216 k-points, 1,728-point k-mesh for the non-self-consistent bands, spin-polarised): 6.5 min on 8 vCPUs (Intel Xeon).", "Together these used 56 vCPU-minutes."]}}